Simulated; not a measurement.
{"fragment": "SiHOC(CH3)(CHC(CH3)(O))", "formula": "SiC5H8O2", "face": "MnP-type RhSi(011)", "about": "Part of a network of reactions for the thermal atomic layer deposition of RhSi on itself. The slab was cut from the crystal at rev-vdW-DF2's lattice (a = 5.570, b = 3.107, c = 6.393 Å), and is 7.0 Å thick, with its lowest 50% of atoms held and Si outermost. In rev-vdW-DF2 it had the lowest surface energy of 38 endings of 9 low-index faces that aren't polar, each in its smallest cell, at chemical potentials midway between those of the film's equilibria with its two neighbouring solids. In rev-vdW-DF2's tests of this slab with Cl, CO and an adatom, a finer k-mesh than the energies' moved an energy of adsorption by up to 0.02 eV (1.2%), and more held layers by 0.05 eV (3.8%), where the percentages are of those energies' mean size. The film is taken to be this form of the crystal, though it may grow in another, or be amorphous.", "method": "Plane-wave PAW DFT. rev-vdW-DF2 made the structures and vibrations, from starts that learned potentials proposed, and r²SCAN+rVV10, optB88-vdW and RPBE are single points on those structures. optB88-vdW is close kin to rev-vdW-DF2, so their agreement shows little, and RPBE has no dispersion, so it binds large fragments too weakly. A star marks what is adsorbed. Each fragment is alone in its cell on a clean face, where a film that grows is crowded and rough. Energies are electronic, with no zero-point energy unless they say so. The slab is Rh48Si48, with its lowest 48 atoms held, in a cell of 1.58 nm² by 25 Å, with a dipole correction. Its k-mesh is 2×2 shifted for structures and 2×2 shifted for energies, which are extrapolated from a Gaussian smearing of 0.2 eV. Each energy had a search for lower electronic states. rev-vdW-DF2's also tested for a magnet, and the other methods have spin only where it found one. Free molecules and solids were relaxed in rev-vdW-DF2 too, in cells and meshes of their own, and each method has one cutoff for them and the slab. Atoms count as bonded within 1.22 times the sum of their covalent radii plus 0.1 Å, and hollows of different stacking aren't told apart. Wavenumbers are with the slab held still, so by the reduced mass the stretch of a bond to one of its atoms is too low, by up to about half where that atom is much the lighter.", "search": "The learned potential PET-MAD relaxed 112 starts, which were made by docking it at random sites. It then tried 96 changes to the lowest. Another learned potential relaxed 144 more starts. DFT relaxed 4 of the proposed structures.", "known_errors": ["Against 9 binding energies of H, O and small molecules on Ru, Rh and Ir, derived from measurements, the mean absolute error was 0.33 eV (29% of the mean size) in rev-vdW-DF2, 0.49 (43%) in r²SCAN+rVV10, 0.33 (29%) in optB88-vdW and 0.29 (25%) in RPBE. In rev-vdW-DF2, all of them were too strong. RPBE's error is mostly that of NH₃ and two alkanes, which it binds too weakly or not at all. In rev-vdW-DF2, 7 differences between them of over 0.2 eV (0.61 on average) were 25% off, and 100% had the right sign. So rev-vdW-DF2 missed our pass mark (0.2 eV and 25%, with differences under 50% off and 85% right in sign). Trends between faces are barely tested. No measured case had a halogen, a precursor or a large ligand, or was on Mo or a compound.", "A random 75 early fragments were searched again, about three times as hard and from another seed. In rev-vdW-DF2 that found a state over 0.1 eV lower (3% of a mean formation energy) in 6 of them, by at most 0.8 eV. The larger ones among them had had about 50 to 65 starts on PET-MAD, where later ones have 112."], "first_starts_that_became_something_else_on_PET-MAD": {"cyclo[C(CH3)CHC(CH3)OSiHO]*": 11, "cyclo[C(CH3)CHC(CH3)OSiO]* + H*": 4, "acac* + H* + Si*": 2, "SiOC(CH3)(CHC(CH3)(O))* + H*": 2, "others": 4}, "formation_energy_eV": {"reaction": "5 CH4(g) + 2 H2O(g) + SiH4(g) → SiHOC(CH3)(CHC(CH3)(O))* + 10 H2(g)", "rev-vdW-DF2": 2.08, "r²SCAN+rVV10": 2.5, "optB88-vdW": 1.95, "RPBE": 4.65, "range": "2.70 eV, 97% of their mean size (0.55 eV without RPBE)", "signs": "agree"}, "in_rev-vdW-DF2": {"bonded": "O to 1 Si; C to 1 Si; Si to 2 Rh", "bonds_to_the_slab_Å": {"O6–Si(s)": [1.7], "C9–Si(s)": [1.97], "Si15–Rh(s)": [2.31, 2.47]}, "own_bonds_Å": {"C1–C5": 1.5, "C5–O6": 1.39, "C5–C7": 1.36, "C7–C9": 1.51, "C9–C10": 1.52, "C9–O14": 1.44, "O14–Si15": 1.65, "Si15–H16": 1.5}, "bader_charge_e": -0.79, "bader_charges_e": {"C1": 0.04, "C5": 0.48, "O6": -1.35, "C7": -0.05, "C9": -0.08, "C10": 0.03, "O14": -1.31, "Si15": 1.98}, "work_function_eV": {"clean": 4.84, "with_it": 4.72}, "d_band_centre_of_the_bonded_atoms_when_clean_eV": -2.07, "largest_move_of_a_slab_atom_Å": 0.22, "poses_and_their_eV_above_it_on_the_structures_mesh": [["O to 1 Si; C to 1 Si; Si to 2 Rh", 0.0], ["O to 1 Si; C to 1 Si; Si to 2 Rh", 0.17], ["O to 1 Si; C to 1 Si; Si to 2 Rh and 2 Si", 0.33], ["O to 1 Si; C to 1 Si; Si to 2 Rh", 0.37]], "structure_Å": "C1 0.00 0.00 2.88; H2 0.04 -1.03 3.25; H3 0.28 0.69 3.70; H4 0.75 0.13 2.09; C5 -1.36 0.36 2.37; O6 -1.41 1.65 1.88; C7 -2.43 -0.47 2.47; H8 -2.20 -1.46 2.88; C9 -3.89 -0.28 2.14; C10 -4.78 -1.20 2.97; H11 -4.68 -0.95 4.04; H12 -5.83 -1.08 2.67; H13 -4.50 -2.25 2.82; O14 -4.32 1.08 2.38; Si15 -4.44 2.24 1.21; H16 -4.16 3.49 1.98; Si(s) -1.41 1.87 0.20; Si(s) -3.90 -0.72 0.22; Rh(s) -3.64 1.54 -0.84; Rh(s) -6.25 2.51 -0.44"}, "run_times": ["a search for a fragment's poses with the learned potential PET-MAD (112 atoms): 1,032 s on 16 vCPUs (AMD EPYC).", "relaxations with a learned potential, and not DFT (112 atoms): 32 s on one shared H100.", "rev-vdW-DF2 relaxation of a slab, 5 runs (96 to 112 atoms): 34 to 250 s each on 16 vCPUs (AMD EPYC, Intel Xeon).", "rev-vdW-DF2 single point on a slab, with a search for lower electronic states, 3 runs (96 to 112 atoms): 30 to 262 s each on 16 vCPUs (AMD EPYC).", "r²SCAN+rVV10 single point on a slab, with a search for lower electronic states, 2 runs (96 to 112 atoms): 135 to 138 s each on 16 vCPUs (AMD EPYC).", "optB88-vdW single point on a slab, with a search for lower electronic states, 2 runs (96 to 112 atoms): 26 to 225 s each on 16 vCPUs (AMD EPYC, Intel Xeon).", "RPBE single point on a slab, with a search for lower electronic states, 2 runs (96 to 112 atoms): 19 to 201 s each on 16 vCPUs (AMD EPYC, Intel Xeon).", "rev-vdW-DF2 force constants of an adsorbate by finite differences in the DFT code, 3 runs (112 atoms): 698 to 2,245 s each on 16 vCPUs (AMD EPYC, Intel Xeon)."]}